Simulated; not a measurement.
{"formula": "Ag2Te2S5", "space_group": "Ima2", "property": "orbital make-up of the electronic states", "method": {"name": "r²SCAN+rVV10, with Löwdin's projections of the states", "program": "our DFT code", "known_error": "In our tests on 61 crystals, our DFT code and VASP agreed within 0.05 eV on a centre and 1 point on a share nine times in ten, but another choice of orbitals often changes a share by 10 to 60% of itself, and typically moves a centre by 0.1 eV, or by 0.3 for an early metal's d and 0.7 for a metal's p."}, "notes": ["Our DFT code projects the states on free atoms' orbitals, made orthogonal by Löwdin's method, and our own script averages over energy, so counts and shares are approximate.", "A shell's centre is the mean energy of the middle 80% of its filled states, over all its element's atoms, and its marks are the means around their 10% and 90% points. Its count includes its share of the bonds, so a formally empty shell has one too.", "Energies are from the valence-band top, and states are counted down to −12 eV, or −17 for Te 5s, Te 5p and S 3p. A shell may have gaps between its marks, so its centre is a mean and needn't be a level. Weight in a distant band can pull a mark far out, and the centre too.", "The shares of the highest filled and the lowest empty state are means over any states that are degenerate with them. Those within 0.3 eV can differ, since a flatter band nearby can outweigh that state.", "The rest of the states lies in shells that aren't named, such as most elements' outer s, or in no orbital, as between the atoms. Most metals' empty p shells aren't projected on, so their neighbours' counts and shares take in part of that weight.", "These states are calculated without spin–orbit coupling, which would split Te 5p.", "The remaining notes are on the crystal's structure and ground state.", "r²SCAN+rVV10 puts Cu's and Ag's filled d levels too high, so such a compound's gap is typically 0.6 to 1.1 eV too narrow, and can close."], "values": {"filled_shells": {"Ag 4d": {"electrons_per_atom": 9.8, "centre_eV": -3.12, "lower_mark_eV": -4.4, "upper_mark_eV": -1.4}, "Te 5s": {"electrons_per_atom": 1.8, "centre_eV": -12.06, "lower_mark_eV": -15.4, "upper_mark_eV": -5.1}, "Te 5p": {"electrons_per_atom": 3.1, "centre_eV": null, "lower_mark_eV": null, "upper_mark_eV": -2.1}, "S 3p": {"electrons_per_atom": 4.6, "centre_eV": -2.86, "lower_mark_eV": -5.9, "upper_mark_eV": -0.6}}, "shares_within_0.3_eV_of_the_valence_band_top_percent": {"S 3p": 69, "Ag 4d": 23, "Te 5p": 3, "Te 5s": 2, "the rest": 4}, "shares_within_0.3_eV_of_the_conduction_band_bottom_percent": {"Te 5p": 45, "S 3p": 36, "Te 5s": 3, "Ag 4d": 3, "the rest": 13}, "shares_of_the_highest_filled_state_percent": {"S 3p": 68, "Ag 4d": 25, "Te 5s": 2, "Te 5p": 2, "the rest": 3}, "shares_of_the_lowest_empty_state_percent": {"Te 5p": 49, "S 3p": 30, "Te 5s": 4, "Ag 4d": 2, "the rest": 16}}, "structure": {"cell": {"a": 16.761, "b": 6.678, "c": 7.923}, "sites": [["Ag", "8c", 0.1334, 0.0619, 0], ["Te", "4a", 0, 0, 0.4914], ["Te", "4b", 0.25, 0.5546, 0.959], ["S", "4b", 0.25, 0.2397, 0.62], ["S", "8c", 0.0565, 0.2237, 0.3007], ["S", "8c", 0.1406, 0.7147, 0.1009]], "relaxed_in": "r²SCAN+rVV10", "starting_structure": "a calculated one from the Alexandria database"}, "ground_state": {"method": "r²SCAN+rVV10", "program": "our DFT code", "energy_above_hull_meV_per_atom": 60, "magnetic_order": "none"}, "notes_on_the_results": {"notes": ["Part of Te 5p lies far down, among the s bands, which pull its lower mark down to −12.0 eV, and can pull its centre too, which comes out at −5.22 eV, so neither is given as a value."]}, "run_times": {"this_property": ["Our DFT code, r²SCAN+rVV10 single point with density of states (18 atoms, 5×5×5 k-mesh, 9×9×9 k-mesh for the density of states): 1.9 min on 16 vCPUs (AMD EPYC)."]}}